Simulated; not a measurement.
{"formula": "Ga2SiSe", "space_group": "I-42d", "property": "point defect", "of": {"defect": "N on Si's site"}, "method": {"name": "r²SCAN supercell at one k-point, searched from several starting structures in PBEsol, corrected for its size, and set against HSE06's band edges", "program": "VASP 6.6.1, with our DFT code for the band edges and the permittivity, and pydefect 0.10.1 for the correction"}, "notes": ["Charges from +1 to −1 were calculated, in a supercell of 48 atoms whose images lie 10.7 Å apart. There, at one mean-value k-point, away from Γ, VASP relaxed ten defect structures with PBEsol, and then, with r²SCAN, the best at each charge that the defect held. A relaxation stops, often at its first step in the second functional, once it is predicted to gain under 4 meV more in the first or 8 meV in the second, and that gain is counted. One that runs out of steps may have up to 50 meV left. The size correction (after Kumagai and Oba) uses a static permittivity of 14.1 to 14.6 by axis.", "N₂ is taken as no richer than at 1000 K and 1 bar, and all else is at 0 K.", "Only the nearest neighbours are listed, so longer bonds may be left out.", "The remaining notes are on the crystal's structure and ground state.", "The gap in r²SCAN is typically 20 to 30% too narrow, by our tests."], "caution": "Some of these results are doubtful; see the notes after them.", "values": {"host_band_gap_eV": 1.75, "stable_charges": [1, -1], "transition_levels": [{"charges": "+1/-1", "above_valence_band_eV": 1.23, "below_conduction_band_eV": 0.52}], "formation_energy_with_fermi_level_at_valence_band_top_eV": {"+1": 1.86, "0": 3.29, "-1": 4.32}, "formation_energy_with_fermi_level_in_mid_gap_eV": 2.73, "growth_for_these_energies": {"favours_the_defect": "most", "chemical_potentials_from_elements_at_0_K_eV": {"N": -2.25, "Si": 0.0}, "in_equilibrium_with": ["the phases into which the crystal would decompose, in its place", "elemental Si", "solid Si₃N₄ from the Materials Project"]}, "capture_of_a_carrier": {"charge_before": -1, "captures": "hole", "zero_phonon_line_eV": 1.04, "relaxation_energy_eV": 0.62, "mean_phonon_energy_meV": 21, "huang_rhys_factor": 29.7, "classical_barrier_to_nonradiative_capture_eV": 0.07, "emission_peak_if_radiative_eV": null, "emission_width_at_300_K_eV": null}}, "structure": {"cell": {"a": 5.679, "c": 11.481}, "sites": [["Ga", "8d", 0.2233, 0.25, 0.125], ["Si", "4a", 0, 0, 0], ["Se", "4b", 0, 0, 0.5]], "relaxed_in": "r²SCAN", "starting_structure": "a calculated one from the Alexandria database"}, "ground_state": {"method": "r²SCAN", "program": "our DFT code", "energy_above_hull_meV_per_atom": 37, "magnetic_order": "none"}, "notes_on_the_results": {"notes": ["Aligned by the mean electrostatic potential, HSE06's valence-band top lies 0.19 eV below r²SCAN's, and its conduction-band bottom 0.19 eV above r²SCAN's, whose gap is 1.38 eV with the supercell's settings. Unless it is said below, a deep level stays put while those edges move, so its depth changes by that edge's shift.", "The level (+1/−1) takes more than one electron at once (negative U), and there the charge 0 lies 0.20 eV higher.", "At a charge of +1, it has 4 Ga at 2.06 Å, where Si had 4 Ga at 2.38 Å. At a charge of −1, it has 4 Ga at 1.94 to 2.18 Å, where Si had 4 Ga at 2.38 Å, and lies 0.3 Å off the site, and one Ga atom has moved 1.1 Å off its site.", "These energies put the crystal 37 meV per atom above its competing phases of other formulas, so it is taken as level with them, which narrows the chemical potentials' range or fixes them.", "At a charge of −1 the defect can capture a hole from the valence-band top, which frees 1.04 eV. The atoms then move, by 8.5 amu^½ Å in mass-weighted distance, and give 0.62 eV to phonons, so the emission peaks at 0.41 eV. Of that relaxation, 0.04 eV is the correction for the cell's size, mostly for the ions' polarisation beyond it. The motion and its forces are only those within the cell. By the forces that set off that motion, the phonons' mean energy is 21 meV, and so the Huang–Rhys factor is 30. That makes the band 0.27 eV wide at half its height in the cold, and 0.43 eV at 300 K. The two states' parabolas cross 0.07 eV up, which is the classical barrier to capture without light. Any error in HSE06's gap passes into these energies. This capture is at the level (0/−1), 1.04 eV above the valence-band top and 0.72 eV below the conduction-band bottom. That isn't among the levels above, since the state at a charge of 0 misses being stable by 0.20 eV where it comes nearest. In that state, with one unpaired electron and 42% of the atoms' spin on four Ga and one N, it has 4 Ga at 2.05 Å, where Si had 4 Ga at 2.38 Å. Stiff modes rule the phonons' mean energy, so the Huang–Rhys factor is a lower bound. By these energies so much of what the capture frees goes to phonons that it would hardly give light, so its peak and width are only for information. In our tests in GaN, this method's emission peaks were 0.15 to 0.9 eV too low."], "on_the_method": {"known_error": "Twenty donors' levels were 0.15 eV from measured ones on average, but the seven deeper than 0.1 eV were 0.4 off and the worst 1.4; formation energies were 0.5 eV off for Schottky and Frenkel pairs, nearly all in halides, and a like calculation of neutral oxygen vacancies was 0.8 eV off."}}, "run_times": {"this_property": ["Our DFT code, r²SCAN single point (8 atoms, 75 k-points): 6 s on 4 vCPUs (AMD EPYC).", "Our DFT code, HSE06 single point with band energies (8 atoms, 75 k-points, bands at 2 k-points): 37 s on 16 vCPUs (AMD EPYC).", "Our DFT code, r²SCAN single point with band energies (8 atoms, 5×5×5 k-mesh, bands at 4 k-points): 9 s on 4 vCPUs (AMD EPYC).", "Our DFT code, r²SCAN DFPT Γ-point phonons, permittivity and Born charges with their ground state (8 atoms, 147 k-points, further k-points of its own for the field's response): 42 s on 16 vCPUs (AMD EPYC).", "pydefect, finite-size charge corrections, 10 runs: 2 s each on 4 vCPUs (AMD EPYC), summing to 20 s.", "Its runs, timed or not, include those on the perfect crystal, and any on an element, but not those behind its hull of competing phases."]}}